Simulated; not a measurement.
{"formula": "SrCaAg", "space_group": "I4mm", "property": "electric field gradients and quadrupole couplings", "method": {"name": "r²SCAN", "program": "dft", "known_error": "In our tests on 74 crystals, 83 quadrupole couplings of various elements lay typically 10% from the measured ones, and within 25% four times in five, though small ones can be far off."}, "notes": ["The gradients are for atoms at rest. Vzz is the tensor's principal value of largest size. A coupling is the size of eQVzz/h, for the isotope's tabulated quadrupole moment Q (Stone, IAEA, INDC(NDS)-0833, 2021)."], "caution": "Some of these results are doubtful; see the notes after them.", "values": {"sites": {"Sr": {"Vzz_1e21_V_per_m2": -1.55, "asymmetry": 0.0, "isotope": "87Sr", "quadrupole_coupling_size_MHz": 11.4, "highest_NQR_line_MHz": 1.9}, "Ca": {"Vzz_1e21_V_per_m2": 0.65, "asymmetry": 0.0, "Vzz_axis": "along c", "isotope": "43Ca", "quadrupole_coupling_size_MHz": 0.64, "highest_NQR_line_MHz": 0.137}, "Ag": {"Vzz_1e21_V_per_m2": 0.17, "asymmetry": 0.0}}}, "structure": {"cell": {"a": 3.849, "c": 13.811}, "sites": [["Sr", "2a", 0, 0, 0], ["Ca", "2a", 0, 0, 0.2668], ["Ag", "2a", 0, 0, 0.6453]], "relaxed_in": "r²SCAN", "starting_structure": "a calculated one from the Alexandria database"}, "ground_state": {"method": "r²SCAN", "program": "dft", "energy_above_hull_meV_per_atom": 48, "magnetic_order": "none"}, "notes_on_the_results": {"notes": ["At Sr and Ag, a coarser mesh of k-points may change the gradient by up to a quarter, or by 0.04 × 10²¹ V/m² where it is small.", "The remaining notes are on the crystal's structure and ground state.", "Another structure of this formula, one built by analogy with a form of SrAgHg, in space group Pnma, lies 39 meV per atom below the crystal."]}, "run_times": {"this_property": ["r²SCAN single point with electric field gradients (3 atoms, 10,800 k-points): 30 s on 16 vCPUs (Intel Xeon).", "r²SCAN single point with electric field gradients (3 atoms, 3,888 k-points): 55 s on 4 vCPUs (Intel Xeon).", "Together these used 12 vCPU-minutes."]}}